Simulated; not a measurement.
{"material": "amorphous SiO₂/largely crystalline HfO₂ with an oxide layer of 50% Be and 50% Zr", "family": "dipole layers between amorphous silica and largely crystalline hafnia", "design": {"dopant": "Zr", "codopant": "Be", "share": 50}, "added_cations_1e14_per_cm2": {"Be": 3.63, "Zr": 3.63}, "method": "Learned potentials made this structure. NEP89 quenched the two films, and PET-MAD relaxed them, and then, with every mass set to 25 u, melted the middle of the stack at 5000 K, held it at 3200 K for 4.5 ps, cooled it to 1400 K in 9 ps and then to 100 K, and relaxed it. r²SCAN at 500 eV (PAW, Γ point, dipole correction) then relaxed it for up to 12 steps, towards 0.12 eV/Å. Atoms tagged 0 stayed where the potentials put them, and those tagged 2 moved as one body. The undoped stacks' and crystalline oxides' values were calculated beforehand in the DFT code, with the same PAW files. A threshold shift is the vacuum step of a blank, which is the same stack with a layer of HfO₂, less this stack's.", "check_against_measurements": "This method missed its check: for six elements, differences between mean shifts were 0.32 V off, where 0.25 was allowed and predicting no change gives 0.44. That supports a large change's direction, and not its size. The other quantities are unchecked. No measured shift was compared for Be. No measured shift was compared for Zr.", "limits": "There is no silicon channel, gate metal or fixed charge, and the layer was put at the interface by hand. The potentials have no explicit long-range electrostatics. PET-MAD's energies favour large dipoles more than r²SCAN's do, so it probably exaggerates differences between layers. The slab's free faces can set its gap. The melt's height is fixed by an assumed volume for each oxide, which the added thickness mostly repeats.", "note": "This is one small glass. Its step scatters from glass to glass by 0.6 to 1.2 V, depending on the layer, so only the mean of many is a prediction. A state's shares are as the DFT code divides it among the atoms, and another division would give other shares.", "zero_of_the_shifts": "The blank only adds HfO₂ to HfO₂, which should shift nothing, yet its vacuum step lies 0.26 ± 0.05 V from that of the stack with no layer, for an unknown cause. So the zero of these shifts is unsure by about that much, and those from the blank were mostly more negative than the measured ones.", "threshold_shift_of_all_cells_V": {"mean": 0.034, "standard_error": 0.067, "cells": 128, "mean_from_the_stack_with_no_layer": 0.299}, "r2SCAN": {"vacuum_step_hafnia_less_silica_eV": -2.161, "slab_gap_eV": 4.06, "highest_filled_state_shares": {"O": 0.93, "Si": 0.02, "Hf": 0.03, "Zr": 0.01, "Be": 0.02}, "lowest_empty_state_shares": {"O": 0.39, "Si": 0.0, "Hf": 0.61, "Zr": 0.0, "Be": 0.0}, "threshold_shift_V": 0.733, "largest_force_left_eV_per_angstrom": 0.106, "dopants": {"Be": {"effective_coordination_number": 3.34, "oxygen_bond_angstrom": 1.571, "share_of_its_oxygens_on_Si": 0.58, "share_of_its_oxygens_on_Hf": 0.33}, "Zr": {"effective_coordination_number": 5.64, "oxygen_bond_angstrom": 2.091, "share_of_its_oxygens_on_Si": 0.19, "share_of_its_oxygens_on_Hf": 0.62}}, "Si_O_Si_bridges": 43, "oxygens_on_one_Si": 10, "O_O_bonds": 0}, "structure_from_the_learned_potentials": {"cell_angstrom": [10.5, 10.5, 28.0], "elements": "O Si Si Si O O O Si O O O Si Si O Si O Si Si Si O Si O O Si O O O Si Si O O O O O Si O O Si O O Si O O O O Si O O Si O O O O Si O Si O O O Si Si O O Si O O O O O O O O O O O O O O O Hf O O O Hf O O O Hf O O Hf O Hf O O O O Hf O O O Hf O O Hf O O Hf Hf Hf O O O Hf O Hf O O O O O Hf Hf Hf Hf O O O Hf Hf O O Hf O O O Hf Hf Hf O Hf O O O O O Zr O Be O O Zr O O Be Zr O O O O Be O Be Zr", "tags": "00111100000110111001000110100110001110100111110011010100111110001101111012212111111212121221211121122221122121122121221212122111122212221121222111111111111111111111", "positions_angstrom": [[3.377, 3.662, 5.7], [4.443, 4.417, 6.684], [6.911, 6.242, 8.932], [3.487, 3.523, 12.5], [0.863, 8.845, 14.705], [2.26, 6.689, 11.083], [4.053, 10.207, 8.149], [3.452, 9.07, 7.146], [10.32, 10.194, 5.514], [0.429, 7.787, 6.797], [9.6, 4.135, 7.012], [3.831, 9.51, 12.466], [4.654, 0.175, 9.594], [0.727, 4.237, 5.056], [7.586, 7.23, 14.26], [4.041, 9.802, 10.837], [0.841, 7.5, 11.062], [1.226, 7.245, 8.145], [0.24, 4.218, 8.13], [9.034, 0.538, 15.644], [5.361, 7.169, 6.628], [0.87, 9.965, 7.968], [9.397, 2.346, 5.023], [1.035, 9.671, 13.36], [0.834, 1.223, 9.856], [4.699, 8.564, 6.242], [8.04, 2.182, 10.422], [9.644, 3.925, 5.425], [10.428, 0.563, 8.644], [0.744, 8.804, 11.995], [9.006, 0.048, 9.25], [4.219, 6.012, 6.561], [7.773, 5.666, 7.656], [6.551, 6.678, 5.636], [1.279, 2.442, 10.856], [4.091, 1.697, 9.625], [9.941, 3.75, 9.403], [0.819, 9.331, 6.468], [8.631, 6.402, 15.184], [2.749, 7.837, 7.984], [1.814, 3.294, 5.903], [7.982, 6.913, 9.99], [2.336, 2.413, 12.119], [4.178, 2.829, 13.793], [7.697, 6.724, 12.639], [3.448, 6.486, 12.18], [6.019, 4.172, 6.291], [0.948, 5.666, 8.242], [7.786, 0.563, 10.212], [6.292, 0.262, 9.607], [9.992, 1.498, 7.39], [5.194, 3.953, 18.649], [1.41, 1.772, 5.492], [3.708, 3.242, 9.574], [2.364, 9.515, 6.018], [7.235, 5.285, 6.146], [2.52, 10.297, 13.06], [2.127, 3.479, 9.906], [0.611, 7.867, 9.511], [9.137, 3.325, 10.737], [8.578, 6.243, 11.345], [4.112, 3.984, 8.209], [5.928, 7.349, 8.156], [10.37, 1.303, 5.809], [6.172, 5.092, 9.751], [10.436, 2.9, 11.628], [1.483, 3.366, 7.501], [10.137, 6.538, 11.551], [3.517, 7.948, 12.867], [8.451, 4.628, 11.342], [4.376, 3.74, 11.059], [8.346, 4.826, 5.03], [6.294, 4.383, 12.789], [3.378, 5.409, 21.16], [10.377, 0.158, 21.157], [8.608, 1.485, 19.323], [6.877, 7.937, 20.969], [1.719, 4.148, 18.77], [6.443, 4.114, 16.036], [3.467, 7.785, 18.756], [5.096, 6.65, 19.339], [3.003, 9.618, 17.976], [10.43, 0.396, 13.419], [10.378, 3.935, 22.545], [4.502, 0.629, 15.637], [8.626, 2.642, 22.917], [5.033, 1.428, 19.322], [1.627, 1.272, 21.439], [6.622, 1.245, 14.286], [5.127, 7.894, 22.925], [3.378, 3.934, 22.542], [0.484, 7.285, 16.951], [5.129, 1.271, 21.439], [6.854, 6.305, 17.373], [1.632, 7.111, 19.344], [8.252, 8.937, 18.043], [3.376, 2.683, 20.956], [8.754, 0.307, 17.574], [6.8, 1.093, 17.476], [1.631, 5.082, 22.976], [3.377, 0.156, 21.154], [8.628, 6.527, 21.456], [1.627, 2.641, 22.91], [1.506, 6.242, 14.932], [1.665, 5.251, 16.498], [8.628, 10.338, 22.973], [10.378, 5.411, 21.164], [6.915, 7.668, 18.821], [10.377, 9.191, 22.552], [3.092, 2.338, 15.425], [3.514, 4.045, 16.529], [5.128, 2.64, 22.911], [10.37, 2.687, 20.958], [8.42, 5.054, 16.625], [5.128, 5.081, 22.975], [10.313, 7.851, 18.684], [10.369, 7.938, 20.97], [8.625, 7.895, 22.931], [8.735, 2.226, 13.452], [6.876, 2.685, 20.957], [8.722, 6.725, 19.334], [8.627, 1.274, 21.442], [6.84, 2.607, 18.873], [5.13, 6.523, 21.453], [6.879, 3.934, 22.544], [10.309, 4.762, 17.34], [5.41, 8.935, 18.21], [8.292, 3.91, 18.493], [4.876, 0.246, 17.57], [3.378, 9.19, 22.548], [6.88, 5.41, 21.161], [1.629, 10.337, 22.97], [10.33, 3.255, 18.791], [5.126, 10.336, 22.971], [1.625, 7.895, 22.923], [8.629, 5.083, 22.977], [5.126, 5.256, 17.103], [3.306, 3.034, 18.933], [6.878, 9.189, 22.551], [1.623, 1.61, 19.321], [1.628, 6.524, 21.453], [6.878, 0.156, 21.157], [3.375, 7.934, 20.968], [10.33, 1.889, 17.345], [7.916, 10.358, 11.645], [1.345, 3.448, 15.294], [7.094, 3.188, 14.195], [5.136, 10.012, 13.204], [6.049, 5.957, 13.025], [3.045, 5.037, 12.888], [7.863, 8.804, 14.312], [8.256, 0.116, 13.556], [3.303, 1.704, 17.443], [3.435, 6.476, 17.236], [0.85, 7.535, 15.405], [1.528, 0.472, 17.572], [8.824, 3.512, 15.454], [1.58, 0.957, 15.609], [0.05, 9.831, 18.28], [5.011, 6.219, 11.796], [5.615, 4.835, 11.162], [6.084, 6.641, 14.445], [5.325, 0.426, 14.347], [10.262, 2.06, 14.928]]}, "structure_after_r2SCAN": {"cell_angstrom": [10.5, 10.5, 28.0], "elements": "O Si Si Si O O O Si O O O Si Si O Si O Si Si Si O Si O O Si O O O Si Si O O O O O Si O O Si O O Si O O O O Si O O Si O O O O Si O Si O O O Si Si O O Si O O O O O O O O O O O O O O O Hf O O O Hf O O O Hf O O Hf O Hf O O O O Hf O O O Hf O O Hf O O Hf Hf Hf O O O Hf O Hf O O O O O Hf Hf Hf Hf O O O Hf Hf O O Hf O O O Hf Hf Hf O Hf O O O O O Zr O Be O O Zr O O Be Zr O O O O Be O Be Zr", "tags": "00111100000110111001000110100110001110100111110011010100111110001101111012212111111212121221211121122221122121122121221212122111122212221121222111111111111111111111", "positions_angstrom": [[3.377, 3.662, 5.7], [4.443, 4.417, 6.684], [6.923, 6.266, 8.909], [3.51, 3.6, 12.396], [0.583, 9.052, 14.47], [2.115, 6.732, 11.109], [4.053, 10.207, 8.149], [3.452, 9.07, 7.146], [10.32, 10.194, 5.514], [0.429, 7.787, 6.797], [9.6, 4.135, 7.012], [3.796, 9.558, 12.42], [4.636, 0.204, 9.577], [0.727, 4.237, 5.056], [7.43, 7.394, 14.181], [4.024, 9.809, 10.797], [0.748, 7.625, 11.036], [1.226, 7.245, 8.145], [0.24, 4.218, 8.13], [9.04, 0.788, 15.437], [5.361, 7.169, 6.628], [0.87, 9.965, 7.968], [9.397, 2.346, 5.023], [0.981, 9.877, 13.178], [0.799, 1.254, 9.877], [4.699, 8.564, 6.242], [8.049, 2.25, 10.424], [9.644, 3.925, 5.425], [10.428, 0.563, 8.644], [0.779, 9.04, 11.785], [8.988, 0.084, 9.24], [4.219, 6.012, 6.561], [7.773, 5.666, 7.656], [6.551, 6.678, 5.636], [1.26, 2.483, 10.851], [4.004, 1.699, 9.638], [9.923, 3.797, 9.416], [0.819, 9.331, 6.468], [8.594, 6.644, 14.989], [2.749, 7.837, 7.984], [1.814, 3.294, 5.903], [7.967, 6.98, 9.963], [2.34, 2.484, 12.108], [4.312, 2.896, 13.614], [7.48, 6.864, 12.575], [3.351, 6.562, 12.142], [6.019, 4.172, 6.291], [0.948, 5.666, 8.242], [7.775, 0.634, 10.182], [6.267, 0.372, 9.591], [9.992, 1.498, 7.39], [5.175, 4.365, 18.192], [1.41, 1.772, 5.492], [3.656, 3.245, 9.534], [2.364, 9.515, 6.018], [7.235, 5.285, 6.146], [2.519, 10.4, 13.012], [2.089, 3.517, 9.888], [0.522, 7.857, 9.468], [9.131, 3.405, 10.766], [8.503, 6.364, 11.357], [4.112, 3.984, 8.209], [5.928, 7.349, 8.156], [10.37, 1.303, 5.809], [6.209, 5.114, 9.734], [10.46, 3.018, 11.647], [1.483, 3.366, 7.501], [9.996, 6.828, 11.685], [3.441, 8.011, 12.849], [8.506, 4.742, 11.394], [4.347, 3.812, 10.964], [8.346, 4.826, 5.03], [6.224, 4.525, 12.637], [3.348, 5.851, 20.887], [10.347, 0.6, 20.884], [8.584, 1.865, 19.063], [6.846, 8.378, 20.697], [1.767, 4.532, 18.396], [6.513, 4.22, 15.824], [3.448, 8.102, 18.444], [5.063, 7.089, 19.132], [2.998, 9.999, 17.821], [10.431, 0.641, 13.185], [10.348, 4.377, 22.273], [4.437, 0.838, 15.46], [8.596, 3.083, 22.644], [5.002, 1.862, 19.066], [1.597, 1.713, 21.166], [6.601, 1.313, 14.174], [5.096, 8.335, 22.652], [3.348, 4.375, 22.269], [0.425, 7.53, 16.71], [5.099, 1.712, 21.167], [6.819, 6.535, 17.112], [1.611, 7.47, 19.074], [8.226, 9.267, 17.803], [3.346, 3.124, 20.683], [8.719, 0.641, 17.374], [6.771, 1.449, 17.251], [1.601, 5.523, 22.703], [3.347, 0.597, 20.881], [8.597, 6.969, 21.184], [1.596, 3.083, 22.637], [1.414, 6.516, 14.624], [1.673, 5.509, 16.172], [8.598, 10.78, 22.7], [10.348, 5.853, 20.891], [6.877, 7.951, 18.519], [10.346, 9.632, 22.279], [3.062, 2.545, 15.179], [3.545, 4.389, 16.021], [5.097, 3.082, 22.639], [10.34, 3.128, 20.686], [8.428, 5.232, 16.368], [5.098, 5.522, 22.702], [10.277, 8.194, 18.413], [10.338, 8.379, 20.698], [8.594, 8.336, 22.659], [8.62, 2.317, 13.199], [6.846, 3.126, 20.684], [8.694, 7.074, 19.072], [8.597, 1.716, 21.169], [6.786, 3.04, 18.559], [5.099, 6.964, 21.18], [6.849, 4.375, 22.272], [10.323, 4.984, 16.988], [5.405, 9.242, 17.851], [8.328, 4.255, 18.255], [4.856, 0.574, 17.373], [3.347, 9.631, 22.276], [6.849, 5.851, 20.889], [1.598, 10.778, 22.698], [10.38, 3.569, 18.514], [5.096, 10.778, 22.698], [1.594, 8.336, 22.651], [8.599, 5.524, 22.704], [5.141, 5.642, 16.38], [3.384, 3.476, 18.651], [6.847, 9.63, 22.278], [1.551, 2.048, 19.062], [1.597, 6.965, 21.181], [6.848, 0.598, 20.884], [3.345, 8.376, 20.695], [10.309, 2.2, 17.077], [7.882, 10.381, 11.594], [1.33, 3.663, 15.008], [7.041, 3.269, 13.984], [5.108, 10.032, 13.15], [5.96, 6.061, 12.891], [3.055, 5.089, 12.853], [7.57, 8.968, 14.287], [8.238, 0.219, 13.485], [3.278, 2.1, 17.195], [3.449, 6.795, 16.91], [0.686, 7.747, 15.161], [1.503, 0.826, 17.382], [8.83, 3.755, 15.096], [1.55, 1.174, 15.401], [0.031, 10.164, 18.046], [4.905, 6.329, 11.688], [5.557, 4.922, 11.082], [5.942, 6.646, 14.45], [5.293, 0.53, 14.217], [10.26, 2.299, 14.632]]}, "run_times": ["melt and quench of 2 cells with the learned potential PET-MAD, 64 runs (164 atoms): 2,131 to 5,766 s each on 4 vCPUs (AMD EPYC, Intel Xeon).", "r²SCAN relaxation, 128 runs (164 atoms): 101 to 643 s each on 16 vCPUs (AMD EPYC, Intel Xeon).", "HSE06 single point, 4 runs (164 atoms): 531 to 794 s each on 16 vCPUs (AMD EPYC, Intel Xeon)."]}